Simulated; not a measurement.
{"formula": "SrV4O9", "space_group": "P4/n", "property": "core-level shift in X-ray photoemission", "of": {"line": "Sr 3d", "reference": "strontium, in space group 225"}, "method": {"name": "r²SCAN without a U or spin–orbit coupling, with a core electron taken out of one atom in a supercell of 56 atoms, and the valence electrons relaxed (ΔSCF). Our own script subtracts the reference crystal's result", "program": "VASP 6.6.1, with our DFT code and pydefect 0.10.1 for a charged supercell's images", "known_error": "Our only tests on magnets were ten lines of Fe, Co, Ni, NiO, Co₃Sn₂S₂, CuBi₂O₄ and VN (to which r²SCAN gives moments), of which divalent Cu's lay 1.5 eV below the measured one, and the others from 0.7 below to 0.4 above, while in ionic oxides without moments most lines were about 1 eV too high."}, "notes": ["The hole leaves the supercell charged. The screening part includes a correction of +0.57 eV for its periodic images, with the electrons' permittivity of 3.9 to 4.1 that our DFT code gives in PBEsol+U.", "Counted from the valence band's top, as the known error's measurements of such crystals are too, a shift tells as much of that top as of the atom's charge. Counted from the Fermi level, as most spectra are, the line would lie higher by up to that top's real distance from the conduction band. The top is r²SCAN's, whose error differs between kinds of state, so a small shift between two crystals with unlike tops may be the functional's.", "A positive shift is a higher binding energy than the reference's. The initial-state part is from the level's depth in the ground state, and the screening part is positive where the hole is screened less well than in the reference. Satellites, vibrations and surfaces are left out.", "The level's depth is from the crystal's own cell, and the screening part from two runs of the supercell with the same settings, with the hole and without. There the hole's atom is a species of its own, and the others may have softer PAW files.", "The reference was calculated at its measured structure.", "The remaining notes are on the crystal's structure and ground state.", "r²SCAN+U can choose the wrong magnetic order, or give one to a crystal that really has none.", "A U can give moments to a compound with one d electron that really has none, as it does the metal SrVO₃, and VO₂, whose ions really pair."], "values": {"binding_energy_from_the_valence_band_top_eV": 132.84, "binding_energy_shift_eV": -1.36, "initial_state_part_eV": -3.21, "screening_part_eV": 1.85, "counted_from": "the valence band's top", "reference_counted_from": "the Fermi level"}, "structure": {"origin_choice": 2, "cell": {"a": 8.353, "c": 5.32}, "sites": [["Sr", "2c", 0.25, 0.25, 0.3542], ["V", "8g", 0.0374, 0.6588, 0.1208], ["O", "2a", 0.25, 0.75, 0], ["O", "8g", 0.0069, 0.6736, 0.4181], ["O", "8g", 0.042, 0.1426, 0.031]], "relaxed_in": "r²SCAN+U (U = 1 eV on V)", "starting_structure": "a measured one from the Crystallography Open Database"}, "ground_state": {"method": "r²SCAN+U", "program": "our DFT code", "energy_above_hull_meV_per_atom": 17, "magnetic_order": "antiferromagnetic"}, "notes_on_the_results": {"notes": ["The spins were started in the crystal's antiferromagnetic order, but without its U. The reference, strontium, is calculated with no moments allowed, so any shift includes what the moments themselves do."]}, "run_times": {"this_property": ["Our DFT code, PBEsol+U DFPT permittivity and Born charges with their ground state (28 atoms, 54 k-points, 96-point k-mesh for the field's response in a reduced basis, spin-polarised): 9.0 min on 16 vCPUs (AMD EPYC).", "pydefect, image-charge correction: 1 s on 4 vCPUs (AMD EPYC).", "Its runs, timed or not, include those on its reference."]}}